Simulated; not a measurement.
{"formula": "Hf3GeN2", "space_group": "P6_3/mmc", "property": "optical response and colour of a metal", "method": {"name": "r²SCAN", "program": "dft", "known_error": "In our tests on 21 metals, its reflectance near 633 nm missed the measured one by 4 percentage points in the median, but by 19 to 28 in copper, TiN and AuAl₂, and in an earlier test by 38 in VN."}, "notes": ["The spectrum is that of independent particles, without local fields or spin–orbit coupling. The free electrons' damping isn't calculated, but taken as 0.1 eV. The transitions between bands are smeared by 0.1 eV, and their lifetimes, which would smooth peaks and dips, are left out.", "A reflectance is a flat surface's at normal incidence, and the colour is that of its mirror reflection in daylight. They and ε are means over polarisations. The film is free-standing and has that mean ε, and the sunlight is AM1.5G. The sphere is far smaller than the wavelength, and a value for a range is a mean over photon energy.", "The lowest plasmon is taken as the first energy at which ε₁ rises through zero with an ε₂ under 2, or under 5 if that zero is sharp. The strongest peak of energy loss can lie far higher. Over 8 eV ε₁ often grazes zero, so the plasmon can be many eV wide, and another zero could have counted. Its energy hasn't been tested against measurement."], "structure": {"cell": {"a": 3.182, "c": 19.034}, "sites": [["Hf", "2a", 0, 0, 0], ["Hf", "4f", "1/3", "2/3", 0.138], ["Ge", "2b", 0, 0, 0.25], ["N", "4f", "1/3", "2/3", 0.5673]], "relaxed_in": "r²SCAN", "starting_structure": "a calculated one from the Open Quantum Materials Database"}, "values": {"unscreened_plasma_energy_of_free_electrons_eV": 4.46, "least_unscreened_plasma_energy_over_polarisations_eV": 4.32, "polarisation_of_plasmon_and_onset": "none, as they are those of the mean ε", "lowest_plasmon_eV": 19.01, "interband_onset_eV": null, "reflectance_percent": {"450 nm": 65, "550 nm": 69, "633 nm": 69, "650 nm": 69}, "permittivity_at_633_nm": {"ε1": -16, "ε2": 35}, "interband_ε2": {"0.5 eV": 55, "0.75 eV": 50, "1 eV": 39, "1.25 eV": 38, "1.5 eV": 37, "2 eV": 31, "3 eV": 8.7, "5 eV": 4.4}, "plasmonic_quality_−ε1/ε2_at_633_nm": 0.45, "colour_CIELAB": {"L*": 86, "a*": -1, "b*": 3, "C*": 3}, "sunlight_absorbed_by_an_opaque_piece_percent": 34, "daylight_through_a_10_nm_film_percent": 16, "width_of_hyperbolic_range_eV": 0.0, "absorption_of_a_small_sphere_in_water_um2_per_um3": {"400 to 700 nm": 15, "700 to 1350 nm": 3.7}, "mean_interband_ε2_from_800_to_2500_nm": 43}, "ground_state": {"method": "r²SCAN", "program": "dft", "energy_above_hull_meV_per_atom": 97, "magnetic_order": "none"}, "notes_on_the_results": {"notes": ["The free electrons' plasma energy is 4.46 eV (4.5 across c and 4.3 along c). The mean ε₁ first rises through zero at 1.01 eV, but with an ε₂ of 41 that is too damped to count as a plasmon. The lowest zero that is sharp, or has little loss, is the plasmon at 19.01 eV.", "Up to 8 eV, the mean ε₂ of the transitions between bands has a local peak of 7.6 at 6.8 eV. It is already over 1 at 0.3 eV, the lowest energy that is looked at, so no onset is given. A clear window, in which it stays under 1 just above the plasmon, is looked for only where the plasmon lies under 5 eV.", "At 633 nm, by axis, ε is −21 + 43i across c and −5.2 + 21i along c. Depending on the polarisation, it reflects 74% across c and 59% along c, a contrast of 15 points.", "Between 0.5 and 5 eV, a small sphere of it in water absorbs with its most prominent peak at 4.88 eV, where its cross-section for each volume is 75 μm² per μm³ and ε is −1.1 + 4.5i for the polarisation that absorbs most. The sphere's plasmon needs ε₁ near −3.5 and a small ε₂.", "From 4.02 eV to 5.07 eV, ε₁ is negative for one polarisation and positive for another, and that is the widest of several such stretches. But to count as hyperbolic it has to be larger in size than ε₂ in both, and no such range is 0.05 eV wide. Within that stretch it comes nearest at 4.17 eV, where ε is −2.3 + 6.0i across c and 1.6 + 4.1i along c."]}, "run_times": {"this_property": ["r²SCAN single point with independent-particle optics (12 atoms, 588 k-points, 186 bands, k·p interpolation between the k-points): 2.5 min on 4 vCPUs (AMD EPYC)."]}}